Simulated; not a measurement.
{"formula": "Pb2GeS4", "space_group": "P2_1/c", "property": "dielectric response", "method": {"name": "r²SCAN perturbation theory for the field, and r²SCAN+rVV10 finite displacements for the vibrations, at 0 K", "program": "dft", "known_error": "In our tests of r²SCAN on salts of Pb or Bi, without spin–orbit coupling, the static permittivity was typically 17% from the measured one and up to 68% (12 crystals), and no electronic permittivity under 10 was compared with a measurement."}, "notes": ["The indices and the reflectance, at normal incidence, hold well below the gap and above the vibrations, and the polarisability is by Clausius and Mossotti's relation. A single permittivity is a mean over directions, and the single index and the reflectance follow from the mean electronic permittivity. The principal indices are listed lowest first, and the birefringence is their spread.", "Tensors have x along a and y in the plane of a and b, and a Born tensor is that of the atom at its site's listed position, with a row for each direction of the field. An element's sites are numbered in the structure's order.", "The listed frequencies are harmonic, at Γ and transverse, with each degenerate set given once. Stability away from Γ wasn't calculated.", "The remaining notes are on the crystal's structure and ground state.", "The gap in r²SCAN+rVV10 is typically 20 to 30% too narrow, by our tests.", "With spin–orbit coupling a gap in r²SCAN+rVV10 is usually too narrow, so it needn't be nearer the real one than the gap without."], "caution": "The crystal's structure or ground state is in some doubt; see the notes after the results.", "structure": {"cell": {"a": 7.966, "b": 9.04, "c": 10.878, "beta": 114.25}, "sites": [["Pb", "4e", 0.0387, 0.1768, 0.3406], ["Pb", "4e", 0.407, 0.0611, 0.1523], ["Ge", "4e", 0.286, 0.6892, 0.9941], ["S", "4e", 0.0811, 0.632, 0.4422], ["S", "4e", 0.2301, 0.5891, 0.7961], ["S", "4e", 0.2481, 0.5157, 0.1258], ["S", "4e", 0.4433, 0.2022, 0.8993]], "relaxed_in": "r²SCAN+rVV10", "starting_structure": "a measured one from the Crystallography Open Database"}, "values": {"static_permittivity": 26.1, "electronic_permittivity": 7.53, "ionic_permittivity": 18.6, "refractive_index": 2.74, "principal_refractive_indices": [2.653, 2.709, 2.865], "birefringence": 0.212, "reflectance_below_the_gap": 0.217, "electronic_polarisability_Å3_per_formula_unit": 29.2, "static_permittivity_tensor": [[22.0, 0, -3.3], [0, 22.2, 0], [-3.3, 0, 34.1]], "electronic_permittivity_tensor": [[7.36, 0, -0.15], [0, 7.04, 0], [-0.15, 0, 8.18]], "born_charges_e": [{"site": "Pb1", "mean": 3.56, "tensor": [[3.82, -0.53, 0.02], [-0.84, 3.23, -0.52], [-0.27, -0.28, 3.64]]}, {"site": "Pb2", "mean": 3.66, "tensor": [[3.55, 0.19, -0.32], [0.39, 3.18, 0.46], [-0.05, 0.42, 4.25]]}, {"site": "Ge", "mean": 2.8, "tensor": [[2.17, 0.52, -0.02], [0.54, 2.81, 0.63], [0, 0.03, 3.41]]}, {"site": "S1", "mean": -2.47, "tensor": [[-1.99, -0.25, -0.23], [-0.21, -1.94, -0.06], [-0.16, 0.27, -3.46]]}, {"site": "S2", "mean": -2.62, "tensor": [[-2.11, 0.42, 0.73], [0.48, -2.95, -0.39], [0.57, -0.57, -2.8]]}, {"site": "S3", "mean": -2.4, "tensor": [[-2.66, 0, -0.33], [0.21, -1.71, 0.23], [-0.14, 0.01, -2.83]]}, {"site": "S4", "mean": -2.54, "tensor": [[-2.78, -0.19, 0.17], [-0.11, -2.61, 0.44], [0.06, -0.08, -2.22]]}], "infrared_active_frequencies_cm-1": [37, 39, 45, 47, 48, 55, 59, 60, 63, 74, 86, 90, 97, 102, 118, 125, 129, 138, 139, 163, 175, 179, 184, 190, 201, 210, 213, 225, 228, 240, 247, 357, 364, 372, 380, 386, 396, 401, 412], "permittivity_that_each_adds": [0.05, 0.19, 0.74, 0.22, 1.44, 0.18, 0.02, 0.94, 2.92, 0.28, 2.13, 2.6, 0.81, 2.62, 0.01, 0.32, 0.0, 0.08, 0.03, 0.05, 0.01, 0.36, 0.29, 0.06, 0.43, 0.34, 0.31, 0.04, 0.34, 0.13, 0.01, 0.04, 0.03, 0.0, 0.19, 0.17, 0.1, 0.12, 0.0], "other_optical_frequencies_cm-1": [28, 31, 37, 37, 43, 46, 49, 50, 55, 59, 63, 77, 80, 85, 98, 105, 116, 116, 122, 129, 134, 149, 152, 171, 180, 189, 191, 204, 206, 217, 226, 247, 249, 252, 358, 363, 373, 382, 392, 401, 410, 413], "highest_polar_longitudinal_frequency_cm-1": 419}, "ground_state": {"method": "r²SCAN+rVV10", "program": "dft", "energy_above_hull_meV_per_atom": 0, "magnetic_order": "none"}, "notes_on_the_results": {"notes": ["Of the 18.6 that the ions add to the mean permittivity, 2.92 comes from the vibration at 63 cm⁻¹ (kinetic energy 73% Pb and 18% S), 2.62 from that at 102 cm⁻¹ (52% S, 27% Pb and 21% Ge) and 2.60 from that at 90 cm⁻¹ (39% S, 31% Pb and 30% Ge). The lowest vibration that adds 0.1 or more is at 39 cm⁻¹ (88% Pb), and adds 0.19. The polar vibrations' mean frequency, weighted by what each adds and taken over inverse squares, is 74 cm⁻¹.", "The lowest optical vibration's kinetic energy is 83% Pb, and the highest one's 71% S and 29% Ge.", "The structure's symmetry forbids piezoelectricity.", "The remaining notes are on the crystal's structure and ground state.", "The ground state's band edges weren't searched for again with spin–orbit coupling, so its gap with that may be too wide."]}, "run_times": {"this_property": ["r²SCAN+rVV10 finite-difference Γ-point phonons with their ground state (28 atoms, 24 k-points): 7.4 min on 16 vCPUs (Intel Xeon).", "r²SCAN DFPT permittivity and Born charges with their ground state (28 atoms, 24 k-points, further k-points of its own for the field's response): 1.7 min on 16 vCPUs (Intel Xeon).", "Together these used 2.4 vCPU-hours."]}}